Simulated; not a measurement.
{"formula": "Na2Li2B2O5", "space_group": "Cmcm", "property": "relaxed structure and formation energy", "method": {"name": "r²SCAN", "program": "dft", "known_error": "On oxides and halides in our tests, it missed measured formation enthalpies by 0.07 eV per atom and volumes by 1% on average. Its competing phases and elements may have used one too. Put on one zero, their energies agreed within 0.13 meV per atom in nine of ten, but about one magnetic run in fifty ended in another state."}, "notes": ["A learned potential took the relaxation's first steps, and DFT finished it. No distortion of lower symmetry was looked for, except any that an order of spins or orbitals brings, so the crystal may be unstable against one.", "The hull is built from a list of measured and predicted phases of these elements, in the same method. Most of those were relaxed by a learned potential and then loosely by DFT, which in a few left the potential's cell as it was.", "A label such as Na1 counts that element's sites, in the structure's order.", "The formation energy is relative to bcc Na, bcc Li, α-rhombohedral B and O₂ molecules.", "Our list of phases has no other structure of this formula, so none was compared.", "The gap in r²SCAN is typically 20 to 30% too narrow, by our tests."], "values": {"formation_energy_eV_per_atom": -2.391, "energy_above_hull_meV_per_atom": 0, "cohesive_energy_eV_per_atom": 5.29, "band_gap_eV": 5.12, "gap_is_direct": true, "least_direct_gap_eV": 5.12, "density_g_per_cm3": 2.46, "volume_Å3_per_atom": 9.93, "magnetic_order": "none", "dimensions_of_bonding": 3, "is_polar": false, "nearest_neighbours_Å": {"B–O": 1.35, "Li–O": 1.88, "Na–O": 2.31}, "neighbours": {"Na1": "8 O (4 at 2.48 and 4 at 2.65 Å) [distorted NaO₈ cube]", "Na2": "5 O (1 at 2.31 and 4 at 2.38 Å) [NaO₅ square pyramid; 2 more O at 3.02 Å]", "Li": "4 O (1 at 1.88 and 3 at 1.96 Å) [LiO₄, with angles of 97, 110, 113 and 117°]", "B": "3 O (1 at 1.35, 1 at 1.37 and 1 at 1.42 Å)", "O1": "2 B at 1.42 Å (134° apart) and 1 Na at 2.31 Å", "O2": "1 B at 1.37 Å, 3 Li at 1.96 Å and 2 Na at 2.65 Å", "O3": "1 B at 1.35 Å, 1 Li at 1.88 Å and 4 Na (2 at 2.38 and 2 at 2.48 Å)"}, "shortest_distances_of_other_pairs_Å": {"Li–Li": 2.59, "Na–B": 2.76, "Na–Li": 2.81, "Na–Na": 3.28}, "lowest_mixture_of_other_formulas": [{"formula": "NaLi2BO3", "space_group": "P2_1/c", "share_of_atoms": 0.636, "formation_energy_eV_per_atom": -2.34, "structure_is_from": "the Materials Project"}, {"formula": "NaBO2", "space_group": "R-3c", "share_of_atoms": 0.364, "formation_energy_eV_per_atom": -2.435, "structure_is_from": "the Materials Project"}], "energy_above_that_mixture_meV_per_atom": -16}, "measured": ["Measured at an unlisted temperature: a = 3.313 Å, b = 9.985 Å and c = 13.400 Å (Zhang et al., Journal of the American Chemical Society, 2019; COD 4128441). The relaxed volume is 1.5% smaller. In the measured cell, the relaxed fractional coordinates put every atom within 0.02 Å of its measured place.", "Measured: volume 10.07 Å³/atom (296 K, diffraction)."], "structure": {"cell": {"a": 3.275, "b": 9.978, "c": 13.365}, "sites": [["Na", "4a", 0, 0, 0], ["Na", "4c", 0, 0.1235, 0.25], ["Li", "8f", 0, 0.2899, 0.5688], ["B", "8f", 0, 0.4105, 0.1523], ["O", "4c", 0, 0.3552, 0.25], ["O", "8f", 0, 0.3179, 0.0764], ["O", "8f", 0, 0.4561, 0.6355]], "relaxed_in": "r²SCAN", "before_relaxation": {"source": "a measured one from the Crystallography Open Database", "space_group": "Cmcm", "cell": {"a": 3.313, "b": 9.985, "c": 13.4}, "sites": [["Na", "4a", 0, 0, 0], ["Na", "4c", 0, 0.1243, 0.25], ["Li", "8f", 0, 0.2906, 0.5698], ["B", "8f", 0, 0.4101, 0.1524], ["O", "4c", 0, 0.3549, 0.25], ["O", "8f", 0, 0.3169, 0.0774], ["O", "8f", 0, 0.4574, 0.6358]]}}, "notes_on_the_results": {"notes": ["Through its 8 O, Na1 shares faces with 2 Na, edges with 2 Na, 6 Li and 4 B, and corners with 4 Na and 4 Li. Through its 5 O, Na2 shares edges with 4 Na, and corners with 4 Na (Na–O–Na 170°), 4 Li and 6 B. Through its 4 O, Li shares edges with 3 Na and 2 Li, and corners with 4 Na, 2 Li (Li–O–Li 113°) and 4 B. Through its 3 O, B shares edges with 2 Na, and corners with 3 Na, 4 Li and 1 B (B–O–B 134°).", "The relaxed crystal is itself among the listed phases, and the Materials Project or the COD lists a sample in its space group.", "No moments survive from a start with parallel spins.", "The band gap is direct, at Γ."]}, "run_times": {"relaxation_and_ground_state": ["r²SCAN single point, 2 runs (22 atoms): 11 s (48 k-points, spin-polarised) and 18 s (192 k-points) on 4 vCPUs (AMD EPYC).", "r²SCAN relaxation (22 atoms, 48 k-points, 6 steps): 8 s on 16 vCPUs (AMD EPYC).", "r²SCAN single point with band energies (22 atoms, 48 k-points, bands at 88 k-points): 10 s on 16 vCPUs (AMD EPYC).", "r²SCAN single point with band energies (22 atoms, 48 k-points, bands at 21 k-points): 12 s on 4 vCPUs (AMD EPYC).", "Together these used 7.5 vCPU-minutes."]}}